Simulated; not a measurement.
{"formula": "HgCd2Se3", "space_group": "Cc", "property": "point defect", "of": {"defect": "Se on Hg's site"}, "method": {"name": "DD-RSH-CAM supercell at one k-point, with the atoms held where r²SCAN+rVV10 left them after a search in PBEsol, and corrected for its size", "program": "VASP 6.6.1, with our DFT code for the band gap and the permittivities, and pydefect 0.10.1 for the correction", "known_error": "This sort of defect wasn't checked systematically, but donors' levels deeper than 0.1 eV were 0.4 eV from measured ones on average, and anion vacancies' 0.2 eV."}, "notes": ["Those differ slightly, which adds to the error of any difference between the runs, and can by itself fail a check.", "The remaining notes are on the crystal's structure and ground state.", "With spin–orbit coupling a gap in r²SCAN+rVV10 is usually too narrow, so it needn't be nearer the real one than the gap without."], "caution": "Some of these results are doubtful; see the notes after them.", "structure": {"cell": {"a": 7.488, "b": 12.97, "c": 7.495, "beta": 109.52}, "sites": [["Hg", "4a", 0, 0.0839, 0], ["Cd", "4a", 0.0005, 0.25, 0.5007], ["Cd", "4a", 0.4986, 0.083, 0.5007], ["Se", "4a", 0.3732, 0.4159, 0.1234], ["Se", "4a", 0.3744, 0.2486, 0.627], ["Se", "4a", 0.3773, 0.0836, 0.127]], "relaxed_in": "r²SCAN+rVV10", "starting_structure": "a calculated one from the Alexandria database"}, "values": {"host_band_gap_eV": 1.27, "stable_charges": [2, 1, 0], "further_charges_may_be_stable": true, "transition_levels": [{"charges": "+2/+1", "above_valence_band_eV": 0.32, "below_conduction_band_eV": 0.96}, {"charges": "+1/0", "above_valence_band_eV": 0.55, "below_conduction_band_eV": 0.73}]}, "ground_state": {"method": "r²SCAN+rVV10", "program": "our DFT code", "energy_above_hull_meV_per_atom": 12, "magnetic_order": "none"}, "notes_on_the_results": {"notes": ["Charges from +4 to 0 were calculated, in a supercell of 48 atoms whose images lie 11.4 Å apart. There, at one mean-value k-point, away from Γ, VASP relaxed 15 defect structures with PBEsol, and then, with r²SCAN+rVV10, the best at each charge that the defect held. A relaxation stops, often at its first step in the second functional, once it is predicted to gain under 4 meV more in the first or 8 meV in the second, and that gain is counted. One that runs out of steps may have up to 50 meV left. The size correction (after Kumagai and Oba) uses a static permittivity of 12.6 to 13.7 by axis, from our DFT code's perturbation theory with r²SCAN. That functional gives this crystal a direct gap of only 0.48 eV, so the permittivity is a rough one, from a coarse k-mesh that avoids the points of high symmetry.", "VASP then ran DD-RSH-CAM on three of the defect's structures and on the perfect cell, with the atoms held. Those are the states that were stable in r²SCAN or might become so, and the hybrid hasn't tested any other charge. The valence-band top is the perfect cell's highest level, moved by r²SCAN's step from its k-point to the true top, and the gap of 1.3 eV is DD-RSH-CAM's by our DFT code. These values leave out spin–orbit coupling, which narrows the ground state's gap by 0.10 eV. DD-RSH-CAM's share of exact exchange falls from 100% at short range to 12% at long range, which is the inverse of the crystal's electronic permittivity, and is half way between at 0.4 Å.", "As the Fermi level rises through the gap, the defect's charge goes from +2 to +1, then 0. (+2/+1) lies 0.32 eV above the valence-band top and 0.96 eV below the conduction-band bottom. (+1/0) lies 0.55 eV above the valence-band top and 0.73 eV below the conduction-band bottom. No negative state was found to be stable in the gap.", "Counting from the valence-band top, the study from r²SCAN+rVV10's energies, in HSE06's gap of 0.9 eV, has (+2/+1) at 0.12 eV; (+1/0) at 0.35 eV. That puts (+2/+1) 0.81 eV and (+1/0) 0.59 eV below HSE06's conduction-band bottom.", "At a charge of +2, it has 4 Se at 2.51 to 2.67 Å, where Hg had 4 Se at 2.66 Å. At a charge of +1, with one unpaired electron and 85% of the atoms' spin on two Se, it has 4 Se at 2.54 to 3.09 Å, where Hg had 4 Se at 2.66 Å, and lies 0.6 Å off the site. At a charge of 0, it has 3 Se at 2.57 to 2.59 Å, where Hg had 4 Se at 2.66 Å (of which 1 Se is now 3.37 Å away), and lies 0.9 Å off the site.", "No run was made at a negative charge, since the search stops where PBEsol shows no level of the defect's own for more electrons, so such a state isn't ruled out.", "Places off the site weren't searched at a charge of +4, and so small an ion may lie lower at one. Only the nearest neighbours are listed, so longer bonds may be left out.", "The charge +1 is stable by only 0.12 eV, which is within this method's error, so it may not be stable at all.", "The remaining notes are on the crystal's structure and ground state.", "In r²SCAN+rVV10, a gap as narrow as this crystal's is often half the real one, or less."]}, "run_times": {"this_property": ["Our DFT code, r²SCAN DFPT permittivity and Born charges with their ground state (12 atoms, 5×5×5 k-mesh, further k-points of its own for the field's response): 3.6 min on 16 vCPUs (AMD EPYC).", "Our DFT code, RPA@r²SCAN dielectric matrix at one q-point with its ground state (12 atoms, 3 k-points, 1,431 empty bands, 150 eV screening cutoff): 66 s on 16 vCPUs (AMD EPYC).", "Our DFT code, DD-RSH-CAM single point (12 atoms, 60 k-points): 4.1 min on 32 vCPUs (AMD EPYC).", "Our DFT code, r²SCAN single point, 2 runs (12 atoms): 16 s (3×3×3 k-mesh) and 46 s (5×5×5 k-mesh) on 4 vCPUs (AMD EPYC).", "Our DFT code, r²SCAN single point with band energies (12 atoms, 84 k-points, bands at 136 k-points): 34 s on 16 vCPUs (AMD EPYC).", "Our DFT code, r²SCAN single point with band energies, 2 runs (12 atoms): 28 s (63 k-points, bands at 4 k-points) and 34 s (84 k-points, bands at 5 k-points) on 4 vCPUs (AMD EPYC).", "Our DFT code, HSE06 single point (12 atoms, 60 k-points): 2.1 min on 32 vCPUs (AMD EPYC).", "Our DFT code, r²SCAN DFPT permittivity and Born charges with their ground state (12 atoms, 3×3×3 k-mesh): 4.6 min on 16 vCPUs (AMD EPYC).", "Our DFT code, r²SCAN DFPT Γ-point phonons with their ground state (12 atoms, 3×3×3 k-mesh): 34 min on 16 vCPUs (AMD EPYC).", "pydefect, finite-size charge corrections, 15 runs: 2 to 3 s each on 4 vCPUs, summing to 32 s.", "Its runs, timed or not, include those on the perfect crystal, and the semilocal search for the defect's structures."]}}